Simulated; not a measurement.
{"formula": "KTlMo2O8", "space_group": "P-3m1", "property": "effective masses", "method": {"name": "r²SCAN without spin–orbit coupling or phonons, as the bare bands' conductivity masses, averaged over each edge's carriers at 300 K", "program": "The DFT code and BoltzTraP2 26.3.1"}, "notes": ["A carrier's mass is the harmonic mean over directions.", "The distance to the next band is the least at one k-point, among the states within 0.1 eV of the edge.", "Values are capped at 50 mₑ. A heavier mass is only rough, and the interpolation's noise can make it far too light.", "The remaining notes are on the crystal's structure and ground state.", "In a wide-gap oxide of Ti, V, Nb, Ta, Mo or W, the gap in r²SCAN is typically 0 to 15% below the measured edge of absorption, by our tests."], "caution": "Some of these results are doubtful; see the notes after them.", "structure": {"cell": {"a": 5.906, "c": 7.318}, "sites": [["K", "1a", 0, 0, 0], ["Tl", "1b", 0, 0, 0.5], ["Mo", "2d", "1/3", "2/3", 0.2335], ["O", "2d", "1/3", "2/3", -0.0012], ["O", "6i", 0.1679, 0.8321, 0.309]], "relaxed_in": "r²SCAN", "starting_structure": "a calculated one from the Alexandria database"}, "values": {"electron_mass_mₑ": 7.9, "electron_masses_by_direction_mₑ": {"in the ab plane": 5.4, "along c": "over 50"}, "electron_density_of_states_mass_mₑ": 15, "effective_density_of_conduction_states_at_300_K_per_cm3": 1.5e+21, "conduction_bottom_at": "L", "distance_to_the_next_conduction_band_eV": 1.14, "hole_mass_mₑ": 4.6, "hole_masses_by_direction_mₑ": {"in the ab plane": 3.9, "along c": 7.8}, "hole_density_of_states_mass_mₑ": 13, "effective_density_of_valence_states_at_300_K_per_cm3": 1.1e+21, "valence_top_at": "M", "distance_to_the_next_valence_band_eV": 0.0}, "ground_state": {"method": "r²SCAN", "program": "dft", "energy_above_hull_meV_per_atom": 22, "magnetic_order": "none"}, "notes_on_the_results": {"notes": ["The conduction band comes within 0.02 eV of its bottom at M too.", "Electrons, whose edge lies at L: 5.41 mₑ in the ab plane and 98 along c, with a harmonic mean of 7.90. Their band comes within 0.02 eV of that edge at M, where the gap counts as direct. Their density-of-states mass, with all bands and valleys, is 15.4 mₑ. At the edge's own wavevector, the next band lies 1.14 eV higher. Among the states within 0.1 eV of the edge, that vertical distance is no smaller.", "The remaining notes are on the crystal's structure and ground state.", "Another structure of this formula, one built by analogy with a form of KLaMo₂O₈, in space group C2/c, lies 22 meV per atom below the crystal."], "on_the_method": {"known_error": "We have no test on bands as narrow as its electrons' and holes', whose masses depend strongly on the functional, and whose real carriers often hop as small polarons."}}, "run_times": {"this_property": ["r²SCAN single point with band energies, 3 runs (12 atoms, 4×4×4 k-mesh): from 8 s (bands at 10 k-points) to 14 s (bands at 38 k-points) on 4 vCPUs (Intel Xeon), summing to 30 s.", "r²SCAN single point with band energies, 4 runs (12 atoms, 4×4×4 k-mesh): from 5 s (bands at 229 k-points) to 16 s (bands at 320 k-points) on 16 vCPUs, summing to 47 s.", "BoltzTraP2, band interpolation and Boltzmann transport (12 atoms, 9 bands, 500 irreducible k-points): 18 s on 4 vCPUs (AMD EPYC).", "Together these used 16 vCPU-minutes."]}}